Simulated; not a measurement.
{"material": "K(110) on TiSi(110) (FeB structure)", "family": "metal films on silicides and a germanide", "design": {"metal": "K(110)", "substrate": "TiSi(110)"}, "interface": "K(110) on TiSi(110) (FeB structure)", "metal_structure": "bcc", "model": "A clean film on a clean face, at 0 K. It is strained to a common cell with at least six of its atoms to a layer, and never to a smaller one or a multiple of that, even where the two lattices match, so it usually meets the face at many different sites. The work of adhesion is the work to part them, or twice the metal's surface energy if that is less. The contact angle follows from it by the Young–Dupré equation.", "method": "r²SCAN+rVV10 with PAW at 450 eV, in the DFT code. The learned potential PET-MAD searched for the face's reconstruction and the film's placing, and DFT relaxed the lowest that it found, with the ceramic's lower half held and the film's outer layers rigid. There is no dipole correction. Each material's crystal and surface energy, and an insulator's band edges, were calculated once beforehand, and aren't among this design's timed runs.", "check_against_measurements": {"summary": "No measurement of wetting was found for these crystals, so the values are unchecked. On insulating oxides and halides, the same method's changes were 0.73 J/m² off, against 0.84 for predicting none.", "properties": {}}, "known_limit": "The work to part is the strained film's, while the metal's surface energy is the unstrained one. The contact angle, the cap on the work of adhesion and any interface energy therefore mix the two, and may be biased where the strain changes the film's area by over 5%, as it does in this cell. The size of that bias wasn't calculated.", "caution": "Some of these results are doubtful; see the notes after them.", "work_of_adhesion_J_per_m2": 0.26, "work_to_part_J_per_m2": 0.97, "work_to_part_before_sides_relax_J_per_m2": 1.01, "work_to_part_by_PET_MAD_J_per_m2": 0.8, "given_back_as_sides_relax_J_per_m2": {"film": 0.03, "ceramic": 0.01}, "contact_angle_degrees": 0, "metal_surface_energy_J_per_m2": 0.13, "ceramic_surface_energy_mean_of_both_faces_J_per_m2": 2.13, "first_layer_above_highest_ceramic_atom_angstrom": 2.33, "first_layer_to_nearest_ceramic_atom": {"K–Ti": {"least_angstrom": 3.5, "mean_angstrom": 3.58, "film_atoms": 6, "film_atoms_near_the_least": 6, "near_means_within_angstrom": 0.35}, "K–Si": {"least_angstrom": 3.25, "mean_angstrom": 3.33, "film_atoms": 6, "film_atoms_near_the_least": 6, "near_means_within_angstrom": 0.35}}, "in_the_top_angstrom_of_a_cell_of_the_bare_face": "2 Ti and 2 Si", "area_angstrom2": 111.1, "film_principal_strains": [-0.0083, -0.0603], "angle_as_laid_between_film_shortest_in_plane_bond_and_face_shortest_repeat_degrees": 16.6, "k_mesh": [3, 2, 1], "crystals": ["TiSi is indexed in Pnma, with a = 6.490 Å, b = 3.627 Å, c = 4.982 Å, as DFT relaxed it. It started from the Materials Project's entry mp-7092, which PET-MAD relaxed first."], "structure_relaxed_by_PET_MAD": {"cell_angstrom": [[-7.435, 4.982, 0.0], [-7.435, -9.964, 0.0], [0.0, 0.0, 33.554]], "elements": ["Ti", "Ti", "Ti", "Si", "Si", "Si", "Si", "Si", "Si", "Ti", "Ti", "Ti", "Ti", "Ti", "Ti", "Si", "Si", "Si", "Si", "Si", "Si", "Ti", "Ti", "Ti", "Ti", "Ti", "Ti", "Si", "Si", "Si", "Si", "Si", "Si", "Ti", "Ti", "Ti", "Ti", "Ti", "Ti", "Si", "Si", "Si", "Si", "Si", "Si", "Ti", "Ti", "Ti", "Ti", "Ti", "Ti", "Si", "Si", "Si", "Si", "Si", "Si", "Ti", "Ti", "Ti", "Ti", "Ti", "Ti", "Si", "Si", "Si", "Si", "Si", "Si", "Ti", "Ti", "Ti", "K", "K", "K", "K", "K", "K", "K", "K", "K", "K", "K", "K", "K", "K", "K", "K", "K", "K", "K", "K", "K", "K", "K", "K"], "positions_angstrom": [[-11.619, -4.445, 5.5], [-4.183, 0.537, 5.5], [-4.183, -4.445, 5.5], [-10.778, -1.948, 5.557], [-10.778, -6.93, 5.557], [-3.343, -1.948, 5.557], [-14.07, -4.239, 5.789], [-6.635, 0.743, 5.789], [-6.635, -4.239, 5.789], [-5.826, -6.839, 6.436], [-5.826, 3.125, 6.436], [-5.826, -1.857, 6.436], [-8.749, -3.104, 6.877], [-8.749, -8.086, 6.877], [-8.749, 1.878, 6.877], [-8.023, -0.672, 7.066], [-8.023, -5.654, 7.066], [-0.588, -0.672, 7.066], [-11.188, -3.157, 7.554], [-3.753, 1.825, 7.554], [-3.753, -3.157, 7.554], [-10.446, -0.61, 7.901], [-10.446, -5.592, 7.901], [-3.01, -0.61, 7.901], [-13.323, -4.337, 8.375], [-5.887, 0.645, 8.375], [-5.887, -4.337, 8.375], [-5.128, -6.729, 8.849], [-5.128, 3.234, 8.849], [-5.128, -1.748, 8.849], [-8.335, -4.26, 9.093], [-8.335, -9.242, 9.093], [-8.335, 0.722, 9.093], [-7.588, -1.851, 9.51], [-7.588, -6.833, 9.51], [-7.588, 3.131, 9.51], [-10.443, -3.119, 10.039], [-3.009, 1.862, 10.04], [-3.008, -3.119, 10.04], [-9.711, -0.681, 10.406], [-9.71, -5.664, 10.406], [-2.275, -0.681, 10.406], [-12.913, -3.238, 10.642], [-5.481, 1.744, 10.64], [-5.478, -3.238, 10.64], [-4.703, -5.622, 11.148], [-12.138, -5.622, 11.148], [-4.704, -0.64, 11.148], [-7.587, -4.357, 11.581], [-7.588, -9.339, 11.583], [-7.59, 0.627, 11.584], [-6.857, -6.806, 11.944], [-6.86, 3.161, 11.947], [-6.86, -1.821, 11.939], [-9.987, -4.295, 12.446], [-2.551, 0.686, 12.452], [-9.991, 0.685, 12.453], [-9.297, -1.854, 12.614], [-9.292, -6.838, 12.612], [-1.862, -1.856, 12.612], [-12.186, -3.114, 13.037], [-4.752, 1.869, 13.028], [-4.754, -3.111, 13.033], [-11.398, -0.719, 13.754], [-11.386, -5.708, 13.743], [-3.957, -0.717, 13.752], [-7.242, -7.986, 14.021], [-7.236, 1.991, 14.03], [-7.243, -2.992, 14.012], [-6.422, -5.471, 13.942], [-13.833, -5.468, 13.944], [-6.415, -0.484, 13.937], [-9.149, 0.024, 16.117], [-12.684, 2.197, 16.702], [-12.689, -2.688, 16.723], [-16.501, -5.106, 16.12], [-9.209, -4.836, 16.068], [-19.926, -2.816, 16.648], [-7.978, 2.092, 20.256], [-11.649, 4.574, 20.477], [-12.009, -0.144, 20.542], [-12.223, -4.929, 20.506], [-15.778, 2.4, 20.265], [-15.97, -2.377, 20.139], [-9.588, 0.767, 24.305], [-13.305, 3.258, 24.305], [-14.544, -0.894, 24.305], [-15.784, -5.045, 24.305], [-10.827, -3.385, 24.305], [-19.501, -2.554, 24.305], [-7.109, 1.597, 28.054], [-10.827, 4.088, 28.054], [-12.066, -0.064, 28.054], [-13.305, -4.215, 28.054], [-15.784, 2.427, 28.054], [-17.023, -1.724, 28.054]]}, "structure_relaxed_by_DFT": {"cell_angstrom": [[-7.435, 4.982, 0.0], [-7.435, -9.964, 0.0], [0.0, 0.0, 33.554]], "elements": ["Ti", "Ti", "Ti", "Si", "Si", "Si", "Si", "Si", "Si", "Ti", "Ti", "Ti", "Ti", "Ti", "Ti", "Si", "Si", "Si", "Si", "Si", "Si", "Ti", "Ti", "Ti", "Ti", "Ti", "Ti", "Si", "Si", "Si", "Si", "Si", "Si", "Ti", "Ti", "Ti", "Ti", "Ti", "Ti", "Si", "Si", "Si", "Si", "Si", "Si", "Ti", "Ti", "Ti", "Ti", "Ti", "Ti", "Si", "Si", "Si", "Si", "Si", "Si", "Ti", "Ti", "Ti", "Ti", "Ti", "Ti", "Si", "Si", "Si", "Si", "Si", "Si", "Ti", "Ti", "Ti", "K", "K", "K", "K", "K", "K", "K", "K", "K", "K", "K", "K", "K", "K", "K", "K", "K", "K", "K", "K", "K", "K", "K", "K"], "positions_angstrom": [[-11.619, -4.445, 5.5], [-4.183, 0.537, 5.5], [-4.183, -4.445, 5.5], [-10.778, -1.948, 5.557], [-10.778, -6.93, 5.557], [-3.343, -1.948, 5.557], [-14.07, -4.239, 5.789], [-6.635, 0.743, 5.789], [-6.635, -4.239, 5.789], [-5.826, -6.839, 6.436], [-5.826, 3.125, 6.436], [-5.826, -1.857, 6.436], [-8.749, -3.104, 6.877], [-8.749, -8.086, 6.877], [-8.749, 1.878, 6.877], [-8.023, -0.672, 7.066], [-8.023, -5.654, 7.066], [-0.588, -0.672, 7.066], [-11.188, -3.157, 7.554], [-3.753, 1.825, 7.554], [-3.753, -3.157, 7.554], [-10.446, -0.61, 7.901], [-10.446, -5.592, 7.901], [-3.01, -0.61, 7.901], [-13.323, -4.337, 8.375], [-5.887, 0.645, 8.375], [-5.887, -4.337, 8.375], [-5.128, -6.729, 8.849], [-5.128, 3.234, 8.849], [-5.128, -1.748, 8.849], [-8.335, -4.26, 9.093], [-8.335, -9.242, 9.093], [-8.335, 0.722, 9.093], [-7.588, -1.851, 9.51], [-7.588, -6.833, 9.51], [-7.588, 3.131, 9.51], [-10.446, -3.124, 10.021], [-3.011, 1.858, 10.021], [-3.011, -3.124, 10.022], [-9.71, -0.686, 10.409], [-9.71, -5.669, 10.407], [-2.275, -0.687, 10.408], [-12.924, -3.234, 10.639], [-5.491, 1.747, 10.637], [-5.489, -3.235, 10.639], [-4.72, -5.626, 11.132], [-12.156, -5.627, 11.128], [-4.719, -0.644, 11.133], [-7.604, -4.365, 11.598], [-7.604, -9.347, 11.598], [-7.605, 0.618, 11.599], [-6.864, -6.812, 11.931], [-6.866, 3.153, 11.929], [-6.866, -1.828, 11.928], [-10.014, -4.307, 12.436], [-2.577, 0.674, 12.443], [-10.015, 0.673, 12.443], [-9.297, -1.876, 12.605], [-9.295, -6.858, 12.604], [-1.862, -1.878, 12.604], [-12.228, -3.141, 13.048], [-4.792, 1.842, 13.04], [-4.79, -3.137, 13.048], [-11.405, -0.768, 13.728], [-11.399, -5.751, 13.715], [-3.964, -0.761, 13.732], [-7.255, -8.009, 13.979], [-7.246, 1.964, 13.986], [-7.245, -3.019, 13.977], [-6.406, -5.512, 13.955], [-13.828, -5.512, 13.949], [-6.402, -0.527, 13.949], [-9.224, 0.086, 16.005], [-12.63, 2.187, 16.643], [-12.66, -2.73, 16.651], [-16.585, -5.01, 16.041], [-9.269, -4.765, 15.97], [-19.93, -2.815, 16.589], [-8.016, 2.114, 20.178], [-11.642, 4.613, 20.484], [-12.027, -0.145, 20.563], [-12.285, -4.97, 20.474], [-15.765, 2.421, 20.212], [-15.963, -2.355, 20.147], [-9.588, 0.765, 24.292], [-13.306, 3.256, 24.292], [-14.545, -0.896, 24.292], [-15.784, -5.047, 24.292], [-10.828, -3.386, 24.292], [-19.502, -2.556, 24.292], [-7.11, 1.596, 28.041], [-10.828, 4.086, 28.041], [-12.067, -0.065, 28.041], [-13.306, -4.217, 28.041], [-15.784, 2.426, 28.041], [-17.024, -1.726, 28.041]]}, "work_of_adhesion_is_capped": "The calculated work to part is larger than the metal's own work of cohesion, so the work of adhesion is the latter. The work to part is the interface's, and a margin of under about 0.1 J/m² doesn't settle which would break first.", "notes_on_the_results": {"warnings": ["The first layer's atoms have moved sideways against one another by 1.2 Å in rms, so that layer has turned or rearranged under the rest of the film, and the results are for that structure. In PET-MAD this placing takes 0.80 J/m² to part, against a median of 0.79 for all 16."]}, "run_times": ["search of a film's placings with PET-MAD (96 atoms): 85 s on 16 vCPUs (AMD EPYC).", "r²SCAN+rVV10 relaxation of a slab, 5 runs (24 to 96 atoms): 27 to 162 s each on 16 vCPUs (AMD EPYC, Intel Xeon)."]}